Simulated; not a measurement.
{"formula": "CaLa3Zn3", "space_group": "Cmmm", "property": "Bader charges", "method": {"name": "r²SCAN, with Bader's analysis of the density", "program": "our DFT code", "known_error": "In our tests on over 100 crystals, our DFT code's and VASP's mean charges of an element differed by 0.01 e in the median, and by about 0.3 e at most, in perchlorates, where our DFT code's match a calculation with all the electrons."}, "notes": ["Sites are numbered by element in the order of the structure's list, and are given only where an element's atoms differ by 0.05 e or more.", "A Bader charge is not an oxidation state: in a salt it's usually smaller, and in an alloy it also counts how the atoms share the space.", "Our own script averages the atoms' charges, and gives any maximum of the density on a bond between two like atoms of a non-metal or metalloid to those atoms.", "Electrons between the atoms, as in an electride, count as an atom's unless the density has a maximum there."], "structure": {"cell": {"a": 10.386, "b": 10.605, "c": 7.146}, "sites": [["Ca", "4g", 0.2965, 0, 0], ["La", "4h", 0.2601, 0, 0.5], ["La", "4i", 0, 0.2063, 0], ["La", "4j", 0, 0.2911, 0.5], ["Zn", "4k", 0, 0, 0.3072], ["Zn", "8m", 0.25, 0.25, 0.2458]], "relaxed_in": "r²SCAN", "starting_structure": "a calculated one from the Alexandria database"}, "values": {"mean_charges_e": {"Ca": 1.25, "La": 0.89, "Zn": -1.31}, "charges_of_unlike_sites_e": {"La1": 0.85, "La2": 1.01, "La3": 0.82, "Zn1": -1.11, "Zn2": -1.41}, "mean_basin_volumes_Å3": {"Ca": 17.9, "La": 29.2, "Zn": 30.5}}, "ground_state": {"method": "r²SCAN", "program": "our DFT code", "energy_above_hull_meV_per_atom": 63, "magnetic_order": "none"}, "run_times": {"this_property": ["Our DFT code, r²SCAN single point with Bader charges (14 atoms, 250 k-points): 22 s on 16 vCPUs (AMD EPYC)."]}}